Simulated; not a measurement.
{"formula": "RbBF4", "space_group": "Pnma", "property": "band gap", "method": {"name": "HSE06, without phonons or spin–orbit coupling, but for the values that name the coupling", "program": "our DFT code"}, "notes": ["Coordinates of k are in the reciprocal axes of the conventional cell."], "caution": "The crystal's structure or ground state is in some doubt; see the notes after the results.", "structure": {"cell": {"a": 9.089, "b": 5.514, "c": 7.246}, "sites": [["Rb", "4c", 0.1858, 0.25, 0.1601], ["B", "4c", 0.0617, 0.25, 0.6934], ["F", "4c", 0.173, 0.25, 0.5599], ["F", "4c", 0.4228, 0.25, 0.8882], ["F", "8d", 0.0772, 0.0428, 0.8057]], "relaxed_in": "r²SCAN", "starting_structure": "a calculated one from the Materials Project"}, "values": {"band_gap_eV": 10.33, "gap_type": "indirect", "valence_top_at": "zone-boundary point k = (0, 0.5, 0.5)", "conduction_bottom_at": "Γ", "least_direct_gap_eV": 10.36, "least_direct_gap_at": "Γ", "band_gap_with_spin_orbit_eV": 10.32}, "ground_state": {"method": "r²SCAN", "program": "our DFT code", "energy_above_hull_meV_per_atom": 0, "band_gap_eV": 8.95, "magnetic_order": "none"}, "notes_on_the_results": {"notes": ["The gap with spin–orbit coupling is HSE06's, less the 0.01 eV that the coupling takes from the gap in r²SCAN on this structure.", "The remaining notes are on the crystal's structure and ground state.", "Only estimates put some other structures of this formula higher, so one may still be lower. They rest partly on a stored DFT result in ABINIT's r²SCAN, shifted by a fit to the scale of our DFT code's r²SCAN, and partly on a structure that a learned potential relaxed, and DFT didn't."], "on_the_method": {"known_error": "In our tests on 19 halides to which it gave over 6 eV, HSE06 was 2 eV narrower than the measured gap on average."}}, "run_times": {"this_property": ["Our DFT code, HSE06 single point with band energies (24 atoms, 18 k-points, bands at 7 k-points): 31 s on 16 vCPUs (AMD EPYC).", "Our DFT code, r²SCAN+SOC single point with band energies (24 atoms, 36 k-points, with a search for the band edges over many further k-points): 21 s on 16 vCPUs (AMD EPYC).", "Together these used 14 vCPU-minutes.", "Of these, the runs added for a study of the band edges with spin–orbit coupling (methods run: r²SCAN+SOC) used 5.6 vCPU-minutes.", "A calculation may also rest on runs that weren't added for it."]}}